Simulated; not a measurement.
{"formula": "Ba2MgB2S6", "space_group": "R-3m", "property": "refractive index and optical absorption", "method": {"name": "r²SCAN by independent particles, moved to HSE06's gap, without excitons, local fields, phonons or spin–orbit coupling", "program": "dft", "known_error": "In our tests on 54 crystals with direct gaps over 1.2 eV, it missed the refractive index measured below the gap by 3% on average, while Abbe numbers were about a quarter too high, and absorption near the edge was often only half the measured."}, "notes": ["Local fields, which are strong in a molecule or a molecular ion, would lower the index most along its bonds, and can halve the birefringence.", "The onsets share the error of HSE06's gap. In our tests on 150 semiconductors to which it gave 1 to 4 eV, HSE06 missed the measured gap by 0.3 eV on average, and was up to about 1 eV too narrow in ionic ones."], "values": {"refractive_index_at_long_wavelengths": 2.21, "electronic_permittivity": 4.89, "refractive_index_at_589_nm": 2.31, "refractive_index_at_589_nm_by_polarisation": {"across c": 2.44, "along c": 2.04}, "birefringence_at_long_wavelengths": 0.328, "birefringence_at_589_nm": 0.397, "abbe_number": null, "onset_of_direct_absorption_at_1_per_μm_eV": 3.36, "onset_above_band_gap_eV": 1.76, "onset_of_direct_absorption_at_10_per_μm_eV": 3.91, "direct_absorption_at_589_nm_per_μm": 0, "efficiency_of_an_ideal_solar_cell_0.5_μm_thick_by_direct_absorption_percent": 2.8}, "structure": {"cell": {"a": 6.543, "c": 20.086}, "sites": [["Ba", "6c", 0, 0, 0.2274], ["Mg", "3a", 0, 0, 0], ["B", "6c", 0, 0, 0.4139], ["S", "18h", 0.1603, 0.8397, 0.5828]], "relaxed_in": "r²SCAN", "starting_structure": "a calculated one from the Open Quantum Materials Database"}, "ground_state": {"method": "r²SCAN", "program": "dft", "energy_above_hull_meV_per_atom": 73, "magnetic_order": "none"}, "notes_on_the_results": {"notes": ["Every transition is moved up by 0.51 eV, which makes the least direct gap 1.59 eV, as in HSE06. That is also its band gap.", "The transition across r²SCAN's least direct gap, at Γ, is forbidden or nearly so: its Kane energy 2|p|²/m is under 0.01 eV. The first transition at that point whose mean Kane energy is 1 eV or more lies 2.06 eV higher.", "Direct absorption that is under 1 per μm, but can still matter in a thick piece, begins at the least direct gap of 1.59 eV.", "Some polarisation reaches 1 per μm at 3.22 eV, and at 3.80 eV all of them do, a spread of 0.58 eV. By axis, it is first reached at 3.22 eV across c and 3.80 eV along c.", "Up to 9 eV, the mean ε₂, smoothed by 0.1 eV, has peaks of 4.9 at 4.7 eV, 6.6 at 7.7 eV and 7.3 at 8.6 eV.", "The mean index rises by 0.0887 from 656 to 486 nm, for an Abbe number of 14.8, which doesn't count, since the crystal absorbs at or near those wavelengths.", "Sunlight (AM1.5G) offers 25.8 mA/cm² above the band gap of 1.59 eV, of which a film 500 nm thick on a mirror, with no reflection at its front, absorbs 2.5. With only the radiative loss of a perfect absorber with that gap, a film's efficiency would be 2.8%.", "The remaining notes are on the crystal's structure and ground state.", "At its size, the gap in r²SCAN is typically 20 to 40% too narrow, by our tests, and can be under half the real one."]}, "run_times": {"this_property": ["HSE06 single point (11 atoms, 4×4×4 k-mesh): 11 s on 16 vCPUs (AMD EPYC).", "r²SCAN single point with independent-particle optics (11 atoms, 108 k-points, 93 bands, k·p interpolation between the k-points): 42 s on 4 vCPUs (AMD EPYC).", "r²SCAN single point with independent-particle optics (11 atoms, 108 k-points, 1 k-point for the optics, 27 empty bands): 10 s on 4 vCPUs (AMD EPYC).", "Together these used 6.4 vCPU-minutes."]}}